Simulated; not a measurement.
{"what": "Modifying a surface, as before an etch: O replaced by 2 F, on a rearranged form of amorphous Al₂O₃ with F", "coverage": "6 exchanges in the cell, which is 5.4 per nm²", "series": "The coverage changes, through 1, 2, 3, 4 and 6 in the cell.", "method": "Plane-wave PAW DFT in our DFT code, with a smooth cutoff centred on 570 eV, a Γ-centred 2×2 mesh, a dipole correction, and Gaussian smearing of 0.02 eV, extrapolated to zero. Slabs and gases were relaxed in r²SCAN+rVV10. RPBE, rev-vdW-DF2 and HSE06 are single points on the r²SCAN+rVV10 structures and lattice, and of those only rev-vdW-DF2 has dispersion. The cell keeps the untreated lattice, so a modified layer can be strained. Energies have no zero-point, thermal or spin–orbit terms, and none is a barrier. Each slab's energy had a search for lower electronic states, spin-polarised ones included (a lighter one in HSE06). Each gas is the lowest of a few shapes, in each functional's own lowest spin, which needn't be the measured ground state.", "starting_surface": "Al₃₆F₈H₆O₅₃, over 110.9 Å². The slab was cut from a glass that the learned potential PET-MAD-S 1.6 quenched from the melt, and that r²SCAN+rVV10 relaxed to zero stress. Its lower part is held, and carries three split water molecules. That potential placed the water, and annealed the slab, and r²SCAN+rVV10 then chose among several forms. The top's F atoms took the places of the hydroxyls from four split water molecules. This is one patch of 1.1 nm² of one glass, whose sites differ from each other and from other patches'. All that, and any count in its name, describes the surface as it was first made. A further search with nothing added, on learned potentials and then in DFT, found a rearranged form, which is the start here. Its energy against the first, in eV a cell, is -1.16 in r²SCAN+rVV10, -1.45 in RPBE and -1.20 in rev-vdW-DF2. Back bonds broken: 5 Al–O and 3 Al–F. New ones: 3 Al–F and 3 Al–O. Some F has gone into the slab, down to 3.7 Å under the first form's top cation. Atoms other than H, N, O, S and halogens that lie over 1.2 Å from the first places that they best match: 1 Al (up to 1.8 Å; 1 lifted, by up to 1.6). A real surface needn't have this form.", "search": "Basin hopping with short anneals, on the learned potentials PET-MAD-XS and PET-MAD-S (1.6), which have no spin, tried 10,406 structures, with the added atoms on the surface, in its bonds and beneath it. From the lowest, 200 more were tried on another learned potential. The lowest from a search that began on the surface as it was first made was a start and a candidate too. The lowest structures at a neighbouring coverage (after a further search) were also tried here, first on a learned potential. The structure shown was missed by this coverage's own search, and found by a further search from a neighbouring coverage's lowest. The surface's own atoms could move, but none was added or lost beyond the exchange, which fixes only the net composition. A structure didn't count if a molecule had come off, if two like added atoms had bonded, if one lay among the held atoms, or if it stood over 6 Å above the starting top. DFT calculated 26 of them and relaxed 17, with PET-MAD-S choosing the optimiser's steps. The lowest in this cell needn't be the real surface's form, nor one that it can reach.", "known_errors": "This surface's values haven't been checked against measurements. On elemental metals, r²SCAN+rVV10 overbound 14 measured adatoms by a mean 12% of their bonds (0.41 eV), and RPBE erred by 5%. Against nine measured enthalpies of reactions among main-group gases, the bare electronic energies were off by a mean 2% (0.16 eV) in r²SCAN+rVV10, 8% in RPBE, 5% in rev-vdW-DF2 and 2% in HSE06. Against four of tungsten's fluorides, which also lack spin–orbit coupling, r²SCAN+rVV10 overbound by a mean 7% (0.9 eV). Removal energies haven't been checked against measurements, and aren't etch rates. They can jump by several eV between coverages, with how well the hole heals. Of about 1,600 whose remaining atoms another calculation also reached, a fifth were over 10% lower with the rest in its lowest known form. RPBE's removal energies can be far below the others'. In one test each on Si, TiN and HfO₂, relaxing the slabs in RPBE at its own volume raised them by 1, 5 and 19% (up to 0.65 eV), which closed under a fifth of that difference. A second search, twice as hard and from another seed, ended over 0.05 eV a cell above or below the first in 3 of 78 plain overlayers, and in 33 of 76 rebuilt layers. Those 33 differed by a median 3% of the mean reaction energy (0.04 eV), and four by over 10%. On the same structures and one k-point, VASP differed from our DFT code by a mean 0.7% in both 173 reaction energies (0.01 eV) and 100 removal energies (0.03 eV). Lower structures can still have been missed. A rebuilt layer's shift of levels depends on the structure that its search ended in, which all the methods share. In 76 such layers a second search moved it by a mean 22% (0.24 eV) in r²SCAN+rVV10, and by up to 2 eV, with a change of sign. It moved 78 plain overlayers' shifts by a mean 4%, and seven of those by 0.05 to 0.5 eV.", "lowest_structure_in_r²SCAN+rVV10": "Back bonds broken in the cell, besides those of the atoms that were exchanged: 10 (1 of them to the starting surface's bridging OH, NHₓ or F). Added atoms that lie beneath a neighbour: 3. Atoms other than H, N, O, S and halogens that lie over 1.2 Å from the starting places that they best match: 6 Al (up to 2.4 Å; 2 lifted by over 1.5 Å, and at most 2.0). New bonds among the surface's own atoms: 7 Al–O and 1 Al–F. These changes count from the rearranged start. Of the back bonds of the surface as it was first made it breaks fewer (9), so some may only undo that rearrangement.", "reaction_energies_eV (negative is downhill)": [{"reaction": "O(surface) + 2 HF(g) → 2 F(surface) + H₂O(g)", "mean_from_the_starting_surface": {"r²SCAN+rVV10": -1.68, "RPBE": -1.1, "rev-vdW-DF2": -1.42, "HSE06": -1.4}, "methods_on_its_sign": "they agree", "mean_from_4_to_6_in_the_cell": {"r²SCAN+rVV10": -1.77, "RPBE": -1.45, "rev-vdW-DF2": -1.57, "HSE06": -1.57}}, {"reaction": "O(surface) + F₂(g) → 2 F(surface) + 1/2 O₂(g)", "mean_from_the_starting_surface": {"r²SCAN+rVV10": -4.82, "RPBE": -4.14, "rev-vdW-DF2": -4.41, "HSE06": -4.6}, "methods_on_its_sign": "they agree"}], "taking_off_an_atom": {"about": "The energy to take one atom of the surface into the gas, alone or with ligands from within 5 Å. PET-MAD-S ranked up to 12 unlike atoms that have enough within that reach, mostly with only their own and the nearest others, and DFT relaxed what the easiest of those left behind. That had no further search, so each value is an upper bound on its reaction's energy in this cell. A lone atom was taken from a modified site. Bonds and moves are net changes, since a like atom can drop into the hole. Only these products were tried.", "from_this_surface": [{"leaves_as": "AlF₃(g)", "its_unpaired_electrons_in_r²SCAN+rVV10": 0, "energy_eV": {"r²SCAN+rVV10": 4.03, "RPBE": 2.33, "rev-vdW-DF2": 3.43, "HSE06": 3.25}, "methods_on_the_sign": "they agree", "bonds_cut": {"Al–O": 1, "Al–F": 2}, "its_ligands": "It had 3 of its 3 ligands already.", "atoms_tried": 10, "largest_move_of_the_rest_Å": 0.36}]}, "the_modified_layer": {"about": "All in r²SCAN+rVV10, as means over each group. For the surface's own atoms, two numbers are the values before and after the modification. Bonds are judged by distance. A back bond joins two of the starting surface's atoms, other than H and terminal groups, and counts as broken once it's 25% longer or another atom has gone into it. ICOHP (more negative for a stronger covalent bond, and not a bond energy) and the bond order ICOBI come from our DFT code's own, still provisional projection, and compare only between bonds of the same elements. Bader's charges are left out where their basins are in doubt. Löwdin's depend on the projection, and show only trends. The starting surface already has atoms like the added ones, so which count as added, here and in the structure, goes only by matching their places, and differs from the net change. That also counts any contact that has only slipped across our limit for a bond, with hardly a move.", "added_atoms": [{"atoms": "7 F, bonded to 2 Al", "height_over_those_Å": 0.57, "Bader_charge_e": -0.9, "Löwdin_charge_e": -0.46, "F–Al": {"length_Å": 1.834, "range_Å": [1.7, 2.08], "ICOHP_eV": -5.11, "ICOBI": 0.38}}, {"atoms": "2 F, bonded to 2 Al, with at least one of those over 0.6 Å above it", "height_over_those_Å": -0.12, "Bader_charge_e": -0.9, "Löwdin_charge_e": -0.47, "F–Al": {"length_Å": 1.846, "range_Å": [1.73, 1.96], "ICOHP_eV": -4.78, "ICOBI": 0.35}}, {"atoms": "2 F, bonded to 1 Al", "height_over_those_Å": 1.44, "Bader_charge_e": -0.87, "Löwdin_charge_e": -0.54, "F–Al": {"length_Å": 1.647, "ICOHP_eV": -7.81, "ICOBI": 0.65}}, {"atoms": "1 F, bonded to 3 Al, with at least one of those over 0.6 Å above it", "height_over_those_Å": 0.26, "Bader_charge_e": -0.92, "Löwdin_charge_e": -0.44, "F–Al": {"length_Å": 1.982, "range_Å": [1.89, 2.12], "ICOHP_eV": -3.58, "ICOBI": 0.26}}], "net_change_in_the_count_of_F_atoms, by_their_bonds_to_atoms_other_than_H": {"F with 2": 11, "F with 3": 1}, "lowest_and_highest_added_atom_over_the_starting_top_Å": [-5.32, 0.44], "mean_distance_to_the_nearest_like_added_atom_Å": {"F": 2.59}, "the_surface's_atoms": [{"atoms": "6 Al, bonded to 1 F of the added atoms", "rise_Å": -0.13, "Bader_charge_e": [2.59, 2.61], "change_of_Löwdin_charge_e": 0.04, "back_bonds_an_atom": {"before": 4.2, "kept": 2.8, "broken": 0.3, "lost_in_the_exchange": 1.0, "new": {"O": 0.3, "F": 0.2}}, "kept_back_bonds": {"to": "F, O", "length_Å": [1.833, 1.833], "ICOHP_eV": [-5.42, -5.48], "ICOBI": [0.472, 0.472]}}, {"atoms": "1 lifted Al, bonded to 1 F of the added atoms", "rise_Å": 1.92, "Bader_charge_e": [2.62, 2.63], "change_of_Löwdin_charge_e": 0.15, "back_bonds_an_atom": {"before": 6.0, "kept": 3.0, "broken": 3.0}, "kept_back_bonds": {"to": "F, O", "length_Å": [1.851, 1.826], "ICOHP_eV": [-5.14, -4.97], "ICOBI": [0.402, 0.407]}}, {"atoms": "2 Al, bonded to 2 F of the added atoms", "rise_Å": -0.04, "Bader_charge_e": [2.59, 2.61], "change_of_Löwdin_charge_e": 0.04, "back_bonds_an_atom": {"before": 4.5, "kept": 3.5, "lost_in_the_exchange": 1.0}, "kept_back_bonds": {"to": "O", "length_Å": [1.855, 1.839], "ICOHP_eV": [-5.32, -5.5], "ICOBI": [0.491, 0.5]}}, {"atoms": "1 lifted Al, bonded to 2 F of the added atoms", "rise_Å": 1.96, "Bader_charge_e": [2.58, 2.6], "change_of_Löwdin_charge_e": 0.1, "back_bonds_an_atom": {"before": 4.0, "kept": 2.0, "broken": 2.0, "new": {"O": 1.0}}, "kept_back_bonds": {"to": "O", "length_Å": [1.788, 1.849], "ICOHP_eV": [-6.06, -4.87], "ICOBI": [0.577, 0.437]}}, {"atoms": "2 Al, bonded to 3 F of the added atoms", "rise_Å": 0.11, "Bader_charge_e": [2.58, 2.63], "change_of_Löwdin_charge_e": 0.09, "back_bonds_an_atom": {"before": 4.0, "kept": 2.0, "broken": 0.5, "lost_in_the_exchange": 1.5}, "kept_back_bonds": {"to": "F, O", "length_Å": [1.752, 1.759], "ICOHP_eV": [-6.24, -6.27], "ICOBI": [0.556, 0.549]}}, {"atoms": "1 Al, bonded to 4 F of the added atoms", "rise_Å": 0.88, "Bader_charge_e": [2.58, 2.64], "change_of_Löwdin_charge_e": 0.12, "back_bonds_an_atom": {"before": 4.0, "kept": 1.0, "lost_in_the_exchange": 3.0}, "kept_back_bonds": {"to": "O", "length_Å": [1.793, 1.814], "ICOHP_eV": [-5.9, -5.58], "ICOBI": [0.548, 0.49]}}], "broken_back_bonds_in_the_cell": 10}, "levels_eV": {"about": "The edges are the highest filled and lowest empty levels on the mesh, from the vacuum over the top face. The whole slab's are often states of its untreated back, so the upper half's take only levels with a third or more of their weight above about the starting slab's middle, and can jump by 1 eV or more as a level crosses that share. They are a thin slab's, which may be surface states, and aren't the bulk's ionisation energy or electron affinity.", "edges": {"r²SCAN+rVV10": {"before": {"whole_slab": [-8.77, -4.01], "upper_half": [-8.82, -3.23]}, "after": {"whole_slab": [-7.93, -3.43], "upper_half": [-7.93, -3.43]}}, "HSE06": {"before": {"whole_slab": [-9.63, -3.83], "upper_half": [-9.7, -3.15]}, "after": {"whole_slab": [-8.78, -3.26], "upper_half": [-8.78, -2.7]}}}, "rise_of_the_vacuum_level_over_the_held_atoms'_potential": {"r²SCAN+rVV10": -0.62, "RPBE": -0.59, "rev-vdW-DF2": -0.6, "HSE06": -0.6}}, "other_structures": {"others_that_r²SCAN+rVV10_relaxed_to_within_0.01_to_0.2_eV_a_cell": 0, "some_with_other_sites_or_bonds (which needn't be the next lowest)": [{"r²SCAN+rVV10_energy_above_this_one_eV_a_cell": 0.56, "added_atoms": "7 F bonded to 2 Al; 4 F bonded to 2 Al, with at least one of those over 0.6 Å above it; 1 F bonded to 1 Al. Broken bonds of the surface's own: 2. New ones: 3."}]}, "structure": {"about": "Relaxed in r²SCAN+rVV10, in Cartesian Å, and without its 27 deepest atoms.", "cell": [[10.363, 0.0, 0.0], [-0.074, 10.699, 0.0], [0.0, 0.0, 31.0]], "added": ["F 0.96 7.18 13.83", "F 6.76 8.59 13.30", "F 4.76 10.18 12.67", "F 0.93 1.02 11.69", "F 3.83 1.82 11.65", "F 3.82 5.48 11.02", "F 6.00 4.49 10.92", "F 2.39 3.67 10.67", "F 0.40 5.08 10.54", "F 3.57 10.24 10.48", "F 5.02 1.52 9.75", "F 4.29 10.49 8.07"], "others": ["F 9.16 1.08 13.61", "F 10.06 9.36 12.57", "Al 0.78 7.86 12.35", "Al 9.83 0.35 12.30", "F 2.07 9.14 12.15", "Al 5.88 8.61 11.89", "F 9.57 7.12 11.76", "F 6.46 1.91 11.68", "F 8.56 3.98 11.47", "Al 5.08 0.53 11.30", "O 4.48 7.84 11.12", "O 6.73 7.12 11.10", "O 1.77 7.09 11.05", "O 6.31 10.04 10.87", "Al 7.15 3.25 10.83", "O 9.06 0.55 10.74", "Al 2.92 8.47 10.70", "Al 8.33 7.14 10.52", "Al 2.12 5.46 10.40", "Al 5.28 6.32 10.37", "F 0.06 2.80 10.13", "Al 3.40 2.41 9.98", "Al 7.76 10.26 9.96", "Al 0.41 1.08 9.80", "O 8.64 8.73 9.80", "Al 9.44 4.20 9.66", "O 0.85 10.04 9.60", "O 8.54 5.79 9.47", "O 7.93 3.04 9.29", "O 2.22 1.38 9.26", "O 2.73 8.54 8.90", "Al 10.12 8.92 8.84", "F 4.10 3.51 8.81", "O 5.22 5.86 8.69", "O 2.46 5.65 8.67", "Al 2.50 10.37 8.65", "O 7.24 0.33 8.48", "O 0.19 7.28 8.47", "O 9.82 1.28 8.23", "O 6.20 8.35 8.07", "Al 1.93 7.21 8.05", "Al 8.14 1.81 8.02", "O 10.03 4.49 7.92", "Al 8.94 5.98 7.71", "Al 5.95 9.98 7.64", "Al 4.01 4.95 7.60", "O 9.97 9.60 7.25", "Al 5.88 6.84 7.18", "O 7.27 5.50 7.12", "O 1.94 10.63 6.96", "Al 0.95 4.02 6.78", "Al 0.23 0.58 6.74", "O 4.10 6.63 6.67", "O 2.73 4.05 6.62", "O 7.60 2.53 6.50", "O 9.01 7.10 6.36", "O 1.59 7.61 6.33", "O 0.80 2.33 6.24", "O 5.13 4.17 6.17", "Al 10.31 8.27 6.16", "Al 6.88 4.15 6.11", "O 5.97 10.43 5.97", "O 6.33 7.54 5.53", "O 4.03 1.36 5.51", "Al 2.94 10.63 5.50", "Al 3.14 7.39 5.43", "O 9.39 0.71 5.42", "Al 3.86 3.18 5.34", "O 0.42 4.94 5.33", "O 3.78 9.04 5.20"]}, "run_times": ["r²SCAN+rVV10 relaxation of the starting surface in our DFT code, with other functionals' single points, 2 runs (103 atoms): 857 to 1,030 s each on 16 vCPUs (Intel Xeon).", "r²SCAN+rVV10 relaxations of a gas in our DFT code, with other functionals' single points, 5 runs (2 to 4 atoms): 85 to 1,851 s each on 8 vCPUs (AMD EPYC).", "relaxations with the treatment undone, on the learned potential PET-MAD-S (1.6): 154 s on 16 vCPUs (AMD EPYC 9755).", "HSE06 single points in our DFT code, from r²SCAN+rVV10's states (103 atoms): 417 s on 32 vCPUs (Intel Xeon).", "basin hopping on the learned potentials PET-MAD-XS and PET-MAD-S (1.6), 4 runs (109 atoms): 2,243 to 3,747 s each on 16 vCPUs (AMD EPYC, Intel Xeon).", "random changes to structures, with no calculation: 16 s on 4 vCPUs (AMD EPYC).", "relaxations with a learned potential, and not DFT, 2 runs (109 atoms): 2 to 32 s each on one shared H100.", "r²SCAN+rVV10 relaxations of a coverage's candidates in our DFT code, with other functionals' single points, 2 runs (109 atoms): 1,018 to 2,214 s each on 16 vCPUs (Intel Xeon).", "r²SCAN+rVV10 relaxations of the surfaces that products leave behind, in our DFT code, with other functionals' single points (105 atoms): 481 s on 16 vCPUs (Intel Xeon 6975P-C).", "HSE06 single points in our DFT code, from r²SCAN+rVV10's states (109 atoms): 49 s on one H100."]}